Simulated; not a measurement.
{"formula": "SbP5O14", "space_group": "Pnma", "property": "relaxed structure and formation energy", "method": {"name": "r²SCAN", "program": "dft", "known_error": "On oxides and halides in our tests, it missed measured formation enthalpies by 0.07 eV per atom and volumes by 1% on average. Its competing phases and elements may have used any of our builds. Put on one zero, their energies agreed within 0.13 meV per atom in nine of ten, but about one magnetic run in fifty ended in another state."}, "notes": ["The values with spin–orbit coupling rest on a further run, with no atom moved. All the others leave it out.", "The hull is built from a list of measured and predicted phases of these elements, in the same method. Most of those were relaxed by a learned potential and then loosely by DFT, which in a few left the potential's cell as it was.", "A label such as P1 counts that element's sites, in the structure's order.", "The formation energy is relative to rhombohedral Sb, black P (measured enthalpies usually start from red P or else from white P, which lies higher) and O₂ molecules.", "Our list of phases has no other structure of this formula, so none was compared.", "The gap in r²SCAN is typically 20 to 30% too narrow, by our tests.", "With spin–orbit coupling a gap in r²SCAN is usually too narrow, so it needn't be nearer the real one than the gap without."], "caution": "Some of these results are doubtful; see the notes after them.", "values": {"formation_energy_eV_per_atom": -2.108, "energy_above_hull_meV_per_atom": 0, "cohesive_energy_eV_per_atom": 5.07, "band_gap_eV": 5.45, "density_g_per_cm3": 3.24, "volume_Å3_per_atom": 12.83, "magnetic_order": "none", "formation_energy_with_spin_orbit_eV_per_atom": -2.105, "band_gap_with_spin_orbit_eV": 5.31, "dimensions_of_bonding": 3, "is_polar": false, "nearest_neighbours_Å": {"P–O": 1.45, "Sb–O": 2.19}, "neighbours": {"Sb": "8 O at 2.19 to 2.68 Å", "P1, P2 and P3": "4 O at 1.45 to 1.62 Å", "O1, O2 and O8": "1 P at 1.47 to 1.49 Å and 1 Sb at 2.34 to 2.55 Å (P–O–Sb 131 to 179°)", "O3": "1 P at 1.45 Å and 1 Sb at 2.68 Å (P–O–Sb 169°)", "O4, O5 and O7": "2 P at 1.57 to 1.62 Å (131 to 138° apart)", "O6": "1 P at 1.49 Å and 1 Sb at 2.19 Å (P–O–Sb 151°)"}, "lowest_mixture_of_other_formulas": [{"formula": "P2O5", "space_group": "Pnma", "share_of_atoms": 0.525, "formation_energy_eV_per_atom": -2.118, "structure_is_from": "the Materials Project"}, {"formula": "Sb2P4O13", "space_group": "C2/c", "share_of_atoms": 0.475, "formation_energy_eV_per_atom": -2.09, "structure_is_by_analogy": true}], "energy_above_that_mixture_meV_per_atom": -3}, "structure": {"cell": {"a": 8.739, "b": 12.884, "c": 9.117}, "sites": [["Sb", "4c", 0.0207, 0.25, 0.083], ["P", "4c", 0.435, 0.25, 0.0056], ["P", "8d", 0.0029, 0.582, 0.2999], ["P", "8d", 0.248, 0.5652, 0.7721], ["O", "4c", 0.2768, 0.25, 0.9492], ["O", "4c", 0.4707, 0.25, 0.165], ["O", "8d", 0.0059, 0.6305, 0.156], ["O", "8d", 0.0296, 0.1536, 0.5641], ["O", "8d", 0.1248, 0.5026, 0.6755], ["O", "8d", 0.1511, 0.1161, 0.1617], ["O", "8d", 0.1559, 0.526, 0.3491], ["O", "8d", 0.1737, 0.6259, 0.8893]], "relaxed_in": "r²SCAN", "before_relaxation": {"source": "a guess, made by putting other elements into another crystal's structure, and relaxing or resizing it with learned potentials", "space_group": "Pnma", "cell": {"a": 8.736, "b": 12.925, "c": 9.062}, "sites": [["Sb", "4c", 0.0292, 0.25, 0.0822], ["P", "4c", 0.4316, 0.25, 0.0052], ["P", "8d", 0.0066, 0.5825, 0.2984], ["P", "8d", 0.2432, 0.5645, 0.7723], ["O", "4c", 0.273, 0.25, 0.9477], ["O", "4c", 0.4649, 0.25, 0.1658], ["O", "8d", 0.004, 0.6314, 0.1541], ["O", "8d", 0.0254, 0.1538, 0.564], ["O", "8d", 0.1172, 0.5043, 0.6748], ["O", "8d", 0.155, 0.1145, 0.1603], ["O", "8d", 0.1623, 0.5295, 0.3452], ["O", "8d", 0.1728, 0.6245, 0.8926]]}}, "notes_on_the_results": {"notes": ["DFT reaches this structure both by itself and after a learned potential has taken the relaxation's first steps. No distortion of lower symmetry was looked for, except any that an order of spins or orbitals brings, so the crystal may be unstable against one.", "Through its 8 O, Sb shares corners with 8 P. Through their 4 O, P1 and P3 each share corners with 2 Sb and 2 P (P–O–P 131 to 138°). Through its 4 O, P2 shares corners with 1 Sb and 3 P (P–O–P 131 to 138°).", "The relaxed crystal is itself among the listed phases, one built by analogy with a form of BiP₅O₁₄.", "No moments survive from a start with parallel spins.", "Whether the band gap is direct is left open, since the calculated cell is nearly 2 copies of a smaller one, whose bands it folds together.", "Its band edges weren't searched for again with spin–orbit coupling, so its gap with that may be too wide."]}, "run_times": {"relaxation_and_ground_state": ["The learned potential PET-MAD, first guess at the structure, which DFT may not use (80 atoms): 31 s on 4 vCPUs (AMD EPYC).", "r²SCAN single point, 4 runs (80 atoms): from 12 s (8 k-points) to 21 s (12 k-points, spin-polarised) on 16 vCPUs, summing to 74 s.", "r²SCAN relaxation, 2 runs (80 atoms): 20 s (8 k-points, 7 steps) and 61 s (12 k-points, 10 steps) on 16 vCPUs.", "r²SCAN single point with band energies, 3 runs (80 atoms, 12 k-points): from 24 s (bands at 29 k-points) to 52 s (bands at 49 k-points) on 16 vCPUs (AMD EPYC), summing to 1.8 min.", "r²SCAN+SOC single point with band energies (80 atoms, 8 k-points, bands at 15 k-points): 97 s on 16 vCPUs (AMD EPYC).", "Together these used 98 vCPU-minutes."]}}